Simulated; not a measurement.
{"formula": "La6Ni2Pd", "space_group": "Immm", "property": "vacancy", "of": {"defect": "La vacancy", "site": ["La", "8n", 0.3099, 0.3267, 0], "charge": 0}, "method": {"name": "r²SCAN supercell, relaxed in a fixed cell", "program": "dft", "known_error": "In 25 pure metals the vacancy's energy was 0.3 eV from the measured one on average and up to 1.1 eV off; no alloy or metallic compound was checked, and of magnetic compounds only two oxides, whose O vacancies were 0.3 and 0.9 eV too high."}, "notes": ["It is in a supercell of 54 atoms that repeats every 10.3 Å.", "In the compound the chemical potential of La is at most its element's, and wherever it is lower, the vacancy costs less by as much.", "An element's sites are numbered in the order in which the structure lists them."], "structure": {"cell": {"a": 9.354, "b": 10.275, "c": 10.492}, "sites": [["La", "8l", 0, 0.2932, 0.1971], ["La", "8m", 0.2209, 0, 0.1651], ["La", "8n", 0.3099, 0.3267, 0], ["Ni", "4g", 0, 0.1256, 0], ["Ni", "4i", 0, 0, 0.3589], ["Pd", "2b", 0, 0.5, 0.5], ["Pd", "2d", 0.5, 0, 0.5]], "relaxed_in": "r²SCAN", "starting_structure": "a calculated one from the Alexandria database"}, "values": {"formation_energy_with_its_atom_put_in_its_element_eV": 1.14, "the_same_with_no_atom_moved_eV": 2.26, "element_as": "double hcp La (space group P6_3/mmc)", "change_of_net_moment_muB": 0.0}, "ground_state": {"method": "r²SCAN", "program": "dft", "energy_above_hull_meV_per_atom": 24, "magnetic_order": "none"}, "notes_on_the_results": {"notes": ["Of the sites that DFT relaxed, the cheapest is La3.", "Relaxing moves the nearest atoms: 2 Ni by 0.16 Å outwards; 1 Pd by 0.32 Å outwards. The distances that shorten by 0.4 Å or more, to under 3.6 Å, are 2 La–La from 3.84 to 3.40 Å and 1 La–Pd from 3.80 to 3.36 Å. One further La atom moves by 1.8 Å.", "One La lies 8.7 Å away, about as far as the supercell reaches, yet its bond to one Pd, which is 6.7 Å from the defect, goes from 3.40 to 3.18 Å. So the distortion may be that of the defect and its copies together, and a lone one's may differ. A learned potential (PET-OMat) gave DFT its first guesses, and found no other low minimum by pushing the atoms around this vacancy. From the undistorted crystal, DFT reached the same energy. Also relaxed: La1, 0.23 eV higher (its largest move is La's 0.51 Å and its shortest new contact is La–Pd at 3.33 Å); La2 from a pushed guess, 0.40 eV higher (its largest move is La's 1.34 Å and its shortest new contact is La–Ni at 2.68 Å); La2 from its first guess, 0.52 eV higher (its largest move is La's 0.97 Å and its shortest new contact is La–Ni at 2.88 Å). That comparison is only on the relaxation's coarser k-points."]}, "run_times": {"this_property": ["The learned potential PET-OMat, relaxations of a supercell with a vacancy (53 atoms, 3 defect positions): 95 s on 16 vCPUs (AMD EPYC).", "r²SCAN relaxation in a fixed cell, 8 runs (9 k-points): from 84 s (54 atoms, 6 steps) to 3.9 min (53 atoms, 12 steps) on 16 vCPUs, summing to 16 min.", "r²SCAN single point, 19 runs: from 31 s (53 atoms, 9 k-points) to 7.1 min (53 atoms, 120 k-points) on 16 vCPUs (AMD EPYC), summing to 48 min.", "r²SCAN single point (18 atoms, 3×3×3 k-mesh): 23 s on 4 vCPUs (AMD EPYC).", "Together these used 18 vCPU-hours.", "Its runs, timed or not, include those on the perfect crystal, but not any shared ones behind its element's energy."]}}